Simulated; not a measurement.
{"material": "Hf0.5Zr0.5O2 with Gd on 3.12% of the cation sites, Sc on 3.12% of the cation sites and compensating vacancies on 1.56% of the O sites, stress-free", "wanted": "its permittivity, stiffness and piezoelectric constants", "series": ["Hf0.5Zr0.5O2 with 1 X on cation sites, 1 Sc on cation sites and 1 anion vacancy, in a cell of 32 formula units, stress-free: the element X changes", "Fluorite oxides with 1 Gd on cation sites, 1 Sc on cation sites and 1 anion vacancy, in a cell of 32 formula units, stress-free: the host changes", "Hf0.5Zr0.5O2 with n Gd on cation sites, n Sc on cation sites and n anion vacancies, in a cell of 32 formula units, stress-free: the number n changes"], "method": "Plane-wave PAW DFT in our DFT code, at 0 K, in a neutral periodic cell of 32 formula units, Hf15Zr15GdScO63, with a smooth cutoff centred at 570 eV (510 in HSE06). Structures were searched with the learned potential PET-MAD, and relaxed on the forces of r²SCAN+rVV10. The cations are in one fixed quasi-random arrangement. Vacancies and guest anions are on the lowest sites that a search of each stress-free phase found. The search for the tetragonal phase leans against forms in which Hf and Zr lose their eighth bond, so such a form can lie lower. The cell's edges are relaxed and its angles held, but for the monoclinic one. The 4f shell of Gd is held in the core. Values in r²SCAN, PBEsol, LDA and HSE06 are each relaxed again in that functional, on its own lattice. Gaps are between the last filled and the first empty level on four k-points that include Γ, after a search for lower electronic states. Optical permittivities and Born charges are by perturbation theory, on k-points that our DFT code refines. The ions' harmonic response, the stiffness and the Berry phases are by finite differences on the k-point (¼, ¼, ¼), and in HSE06 on those four points.", "definitions": "Permittivities are relative and at fixed strain, stiffnesses are at fixed field, and piezoelectric constants are the proper ones. All are those of one domain, with no part from moving walls, hopping defects or a change of phase. Axes 1, 2 and 3 are x, y and z, which lie along or near each cell's a, b and c. In the polar phase a is the long axis, and c points along the polarisation as counted from the fluorite structure. The tetragonal phase has a cell like the fluorite's, and its fourfold axis is that of its largest shift, which is usually a. d33f is along c, with the plane across it clamped. A mean is a third of the trace. The effective polar frequency is that at which one vibration with all the Born charges' strength would give the ions' part of the permittivity. The shifts are means along axis 3, for a field or a strain along it, and linearity is tested only there. Coordinations are Hoppe's effective ones.", "known_errors": ["Mean errors of r²SCAN+rVV10 against measurements at room temperature, with marks that were set beforehand: monoclinic and polar fluorites' static permittivity, 17% on 4 values (mark 25%); bulk yttria-stabilised zirconia's static permittivity, 21% on 4 values (mark 20%) and 44% on 1 change with doping, which misses; doped tetragonal and cubic films' static permittivity, 41% on 6 values (mark 25%), which misses; yttria-stabilised zirconia's optical permittivity, 9% on 1 value (mark 10%).", "For HfO2 and its alloys alone, the sizes were off by these amounts: static permittivity −31 to +145% (8 values).", "For ZrO2 and its alloys alone, the sizes were off by these amounts: static permittivity −11 to +27% (6 values); optical permittivity +9% (1 value).", "Laboratories differ by up to about half on these permittivities. Stiffnesses, piezoelectric constants, strained films and uncompensated vacancies weren't checked against measurements.", "Against denser k-meshes, in one or two doped cells, the semilocal permittivities, stiffnesses and e33 moved by 0.2% at most, and the shears' e by under 2%, but the one k-point splits tetragonal HfO2's two equal principal values by up to 6%.", "In 16 polar cells VASP, along our DFT code's patterns of shifts, differed on average by 2.9% in the ions' part of ε33, 3.7% in e33 and 0.6% in C33.", "In 3 doped hafnias, the standard deviation between two or three quasi-random arrangements was 0 to 2% in the monoclinic phase's mean static permittivity, 1 to 5% in the polar one's, 18 to 39% in the tetragonal one's and 7 to 43% in e33.", "In 5 doped zirconias, the standard deviation between two or three quasi-random arrangements was 0 to 1% in the monoclinic phase's mean static permittivity, 1 to 10% in the polar one's, 2 to 7% in the tetragonal one's and 3 to 32% in e33."], "doubts": ["Some of these results are doubtful; see the notes after them."], "phases": {"polar orthorhombic (Pca2₁)": {"mean_static_permittivity": {"r²SCAN+rVV10": 23.4, "r²SCAN": 24.1, "PBEsol": 24.8, "LDA": 23.4, "HSE06": 23.2}, "static_permittivity_11_22_33": {"r²SCAN+rVV10": [20.2, 24.4, 25.6], "r²SCAN": [20.7, 25.3, 26.3], "PBEsol": [21.4, 26.3, 26.6], "LDA": [20.3, 24.7, 25.3], "HSE06": [20.0, 24.3, 25.4]}, "mean_optical_permittivity": {"r²SCAN+rVV10": 4.85, "r²SCAN": 4.83, "PBEsol": 5.28, "LDA": 5.28, "HSE06": 4.51}, "e33_C_per_m2": {"r²SCAN+rVV10": -1.47, "r²SCAN": -1.29, "PBEsol": -1.35, "LDA": -1.55, "HSE06": -1.22}, "e31_C_per_m2": {"r²SCAN+rVV10": -1.26, "r²SCAN": -1.52, "PBEsol": -1.19, "LDA": -0.82, "HSE06": -1.59}, "e32_C_per_m2": {"r²SCAN+rVV10": -1.68, "r²SCAN": -1.64, "PBEsol": -1.58, "LDA": -1.56, "HSE06": -1.56}, "e15_C_per_m2": {"r²SCAN+rVV10": -0.16, "r²SCAN": -0.21, "PBEsol": -0.16, "LDA": -0.07, "HSE06": -0.23}, "e24_C_per_m2": {"r²SCAN+rVV10": 0.64, "r²SCAN": 0.64, "PBEsol": 0.69, "LDA": 0.72, "HSE06": 0.55}, "d33_pm_per_V": {"r²SCAN+rVV10": -2.4, "r²SCAN": -1.7, "PBEsol": -2.2, "LDA": -3.1, "HSE06": -1.5}, "d31_pm_per_V": {"r²SCAN+rVV10": -1.4, "r²SCAN": -2.7, "PBEsol": -1.4, "LDA": 0.2, "HSE06": -3.1}, "d32_pm_per_V": {"r²SCAN+rVV10": -3.0, "r²SCAN": -2.7, "PBEsol": -3.0, "LDA": -3.0, "HSE06": -2.4}, "d15_pm_per_V": {"r²SCAN+rVV10": -1.9, "r²SCAN": -2.7, "PBEsol": -2.0, "LDA": -0.8, "HSE06": -3.0}, "d24_pm_per_V": {"r²SCAN+rVV10": 7.4, "r²SCAN": 7.4, "PBEsol": 8.5, "LDA": 8.5, "HSE06": 6.3}, "d33f_pm_per_V": {"r²SCAN+rVV10": -3.83, "r²SCAN": -3.32, "PBEsol": -3.64, "LDA": -4.03, "HSE06": -3.06}, "C11_C22_C33_GPa": {"r²SCAN+rVV10": [378, 388, 384], "r²SCAN": [358, 387, 387], "PBEsol": [363, 374, 371], "LDA": [397, 393, 385], "HSE06": [353, 398, 398]}, "C23_C13_C12_GPa": {"r²SCAN+rVV10": [126, 118, 150], "r²SCAN": [126, 109, 140], "PBEsol": [125, 117, 147], "LDA": [133, 134, 166], "HSE06": [129, 106, 138]}, "C44_C55_C66_GPa": {"r²SCAN+rVV10": [87, 84, 119], "r²SCAN": [85, 78, 114], "PBEsol": [81, 78, 112], "LDA": [85, 86, 121], "HSE06": [88, 77, 114]}, "Hill_bulk_and_shear_moduli_GPa": {"r²SCAN+rVV10": [215, 106], "r²SCAN": [209, 104], "PBEsol": [209, 100], "LDA": [227, 106], "HSE06": [210, 105]}, "gap_eV": {"r²SCAN+rVV10": 3.74, "r²SCAN": 3.8, "PBEsol": 3.34, "LDA": 3.3, "HSE06": 4.91}, "lattice_constants_A": {"r²SCAN+rVV10": [5.252, 5.047, 5.083], "r²SCAN": [5.267, 5.059, 5.098], "PBEsol": [5.243, 5.041, 5.076], "LDA": [5.197, 5.004, 5.034], "HSE06": [5.258, 5.054, 5.092]}, "what_explains_them_in_r²SCAN+rVV10": {"volume_per_cation_site_A3": 33.68, "density_g_per_cm3": 8.097, "by_element": {"Gd": {"coordination": 6.2, "bond_A": 2.291, "bader_charge_e": 2.18, "mean_born_charge_e": 3.99, "shift_against_O_pm_per_MV_per_cm": 1.15, "shift_against_O_pm_per_percent_of_strain": -2.24}, "Hf": {"coordination": 6.7, "bond_A": 2.129, "bader_charge_e": 2.73, "mean_born_charge_e": 5.22, "shift_against_O_pm_per_MV_per_cm": 0.82, "shift_against_O_pm_per_percent_of_strain": -1.03}, "Zr": {"coordination": 6.6, "bond_A": 2.143, "bader_charge_e": 2.69, "mean_born_charge_e": 5.31, "shift_against_O_pm_per_MV_per_cm": 0.9, "shift_against_O_pm_per_percent_of_strain": -1.09}, "Sc": {"coordination": 6.7, "bond_A": 2.168, "bader_charge_e": 2.14, "mean_born_charge_e": 4.03, "shift_against_O_pm_per_MV_per_cm": 0.87, "shift_against_O_pm_per_percent_of_strain": -0.98}, "O": {"coordination": 3.4, "bond_A": 2.138, "bader_charge_e": -1.36, "mean_born_charge_e": -2.63}}, "largest_shear_stress_that_the_held_shape_leaves_GPa": 0.3, "anions'_mean_polar_shift_A": 0.27, "vacancies'_and_guest_anions'_sites": [{"what": "anion vacancy", "bonded_sites": ["Gd", "Hf", "Zr"], "nearest_dopant_A": 2.0}], "effective_polar_frequency_per_cm": 301, "ions'_part_of_the_permittivity_33": {"linear": 20.8, "between fields of ±1 MV/cm": 20.8}, "with_the_ions_clamped": {"e33_C_per_m2": 0.59, "C33_GPa": 432}, "ions'_part_of_e33_C_per_m2": {"linear": -2.06, "between strains of ±0.5%": -2.07}}}, "tetragonal (P4₂/nmc)": {"mean_static_permittivity": {"r²SCAN+rVV10": 52.4, "r²SCAN": 36.2, "PBEsol": 55.9, "LDA": 42.0, "HSE06": 33.8}, "static_permittivity's_principal_values": {"r²SCAN+rVV10": [19.1, 66.8, 71.2], "r²SCAN": [19.8, 38.2, 50.7], "PBEsol": [20.5, 71.2, 76.0], "LDA": [20.9, 50.1, 54.9], "HSE06": [19.6, 35.0, 46.7]}, "mean_optical_permittivity": {"r²SCAN+rVV10": 4.89, "r²SCAN": 4.8, "PBEsol": 5.33, "LDA": 5.36, "HSE06": 4.49}, "Hill_bulk_and_shear_moduli_GPa": {"r²SCAN+rVV10": [190, 63]}, "gap_eV": {"r²SCAN+rVV10": 4.55, "r²SCAN": 4.53, "PBEsol": 4.07, "LDA": 4.05, "HSE06": 5.71}, "lattice_constants_A": {"r²SCAN+rVV10": [5.176, 5.074, 5.077], "r²SCAN": [5.225, 5.117, 5.094], "PBEsol": [5.161, 5.067, 5.069], "LDA": [5.097, 5.026, 5.029], "HSE06": [5.213, 5.111, 5.087]}, "share_of_Hf_and_Zr_with_eight_bonds_of_those_that_vacancies_allow": {"r²SCAN+rVV10": 0.99, "r²SCAN": 0.53, "PBEsol": 0.99, "LDA": 1.0, "HSE06": 0.53}, "what_explains_them_in_r²SCAN+rVV10": {"volume_per_cation_site_A3": 33.34, "density_g_per_cm3": 8.181, "by_element": {"Gd": {"coordination": 7.8, "bond_A": 2.344, "bader_charge_e": 2.22, "mean_born_charge_e": 4.03, "shift_against_O_pm_per_MV_per_cm": 1.33}, "Hf": {"coordination": 6.6, "bond_A": 2.14, "bader_charge_e": 2.74, "mean_born_charge_e": 5.3, "shift_against_O_pm_per_MV_per_cm": 2.8}, "Zr": {"coordination": 6.8, "bond_A": 2.156, "bader_charge_e": 2.7, "mean_born_charge_e": 5.38, "shift_against_O_pm_per_MV_per_cm": 2.41}, "Sc": {"coordination": 6.0, "bond_A": 2.139, "bader_charge_e": 2.12, "mean_born_charge_e": 3.9, "shift_against_O_pm_per_MV_per_cm": 2.57}, "O": {"coordination": 3.4, "bond_A": 2.152, "bader_charge_e": -1.36, "mean_born_charge_e": -2.67}}, "largest_shear_stress_that_the_held_shape_leaves_GPa": 0.4, "anions'_mean_tetragonal_shift_along_a_b_c_A": [0.24, 0.02, 0.03], "vacancies'_and_guest_anions'_sites": [{"what": "anion vacancy", "bonded_sites": ["Hf", "Sc", "Zr", "Zr"], "nearest_dopant_A": 2.1}], "effective_polar_frequency_per_cm": 189, "ions'_part_of_the_permittivity_33": {"linear": 63.6, "between fields of ±1 MV/cm": 63.4}}}, "monoclinic (P2₁/c)": {"mean_static_permittivity": {"r²SCAN+rVV10": 18.3, "r²SCAN": 18.7, "PBEsol": 19.2, "LDA": 18.2, "HSE06": 18.0}, "static_permittivity's_principal_values": {"r²SCAN+rVV10": [15.2, 19.1, 20.5], "r²SCAN": [15.6, 19.5, 20.9], "PBEsol": [16.0, 20.0, 21.7], "LDA": [15.1, 18.9, 20.6], "HSE06": [15.3, 18.6, 20.0]}, "mean_optical_permittivity": {"r²SCAN+rVV10": 4.69, "r²SCAN": 4.65, "PBEsol": 5.07, "LDA": 5.08, "HSE06": 4.34}, "Hill_bulk_and_shear_moduli_GPa": {"r²SCAN+rVV10": [177, 95]}, "gap_eV": {"r²SCAN+rVV10": 4.02, "r²SCAN": 4.06, "PBEsol": 3.59, "LDA": 3.56, "HSE06": 5.2}, "lattice_constants_A": {"r²SCAN+rVV10": [5.275, 5.126, 5.217], "r²SCAN": [5.31, 5.15, 5.216], "PBEsol": [5.283, 5.128, 5.204], "LDA": [5.228, 5.083, 5.169], "HSE06": [5.313, 5.155, 5.199]}, "what_explains_them_in_r²SCAN+rVV10": {"angles_deg": [90.0, 90.0, 99.1], "volume_per_cation_site_A3": 34.82, "density_g_per_cm3": 7.833, "by_element": {"Gd": {"coordination": 6.7, "bond_A": 2.279, "bader_charge_e": 2.2, "mean_born_charge_e": 3.98, "shift_against_O_pm_per_MV_per_cm": 0.49}, "Hf": {"coordination": 6.7, "bond_A": 2.127, "bader_charge_e": 2.72, "mean_born_charge_e": 5.15, "shift_against_O_pm_per_MV_per_cm": 0.52}, "Zr": {"coordination": 6.6, "bond_A": 2.138, "bader_charge_e": 2.68, "mean_born_charge_e": 5.23, "shift_against_O_pm_per_MV_per_cm": 0.55}, "Sc": {"coordination": 5.9, "bond_A": 2.112, "bader_charge_e": 2.09, "mean_born_charge_e": 3.8, "shift_against_O_pm_per_MV_per_cm": 0.47}, "O": {"coordination": 3.4, "bond_A": 2.135, "bader_charge_e": -1.35, "mean_born_charge_e": -2.6}}, "largest_shear_stress_that_the_held_shape_leaves_GPa": 0.8, "vacancies'_and_guest_anions'_sites": [{"what": "anion vacancy", "bonded_sites": ["Hf", "Sc", "Zr"], "nearest_dopant_A": 2.1}], "effective_polar_frequency_per_cm": 345, "ions'_part_of_the_permittivity_33": {"linear": 14.3, "between fields of ±1 MV/cm": 14.3}}}}, "changes": {"from": "Hf0.5Zr0.5O2, stress-free", "the polar phase's mean static permittivity": {"r²SCAN+rVV10": 0.5, "r²SCAN": 0.5, "PBEsol": 0.6, "LDA": 0.7, "HSE06": 0.5, "methods_agree_on_the_sign": "yes"}, "the polar phase's e33, in C/m²": {"r²SCAN+rVV10": 0.05, "r²SCAN": 0.08, "PBEsol": 0.09, "LDA": 0.06, "HSE06": 0.13, "methods_agree_on_the_sign": "yes"}, "the polar phase's d33 with its plane clamped, in pm/V": {"r²SCAN+rVV10": 0.05, "r²SCAN": 0.16, "PBEsol": 0.18, "LDA": 0.13, "HSE06": 0.26, "methods_agree_on_the_sign": "too close to tell"}, "the tetragonal phase's mean static permittivity": {"r²SCAN+rVV10": -7.8, "r²SCAN": -41.1, "PBEsol": -7.5, "LDA": -4.2, "HSE06": -29.1, "methods_agree_on_the_sign": "yes"}, "the monoclinic phase's mean static permittivity": {"r²SCAN+rVV10": -0.2, "r²SCAN": -0.1, "PBEsol": -0.2, "LDA": -0.3, "HSE06": -0.1, "methods_agree_on_the_sign": "too close to tell"}}, "r²SCAN+rVV10_structure_of_the_polar_phase": {"cell_A": [[10.504, 0.0, 0.0], [0.0, 10.094, 0.0], [0.0, 0.0, 10.166]], "fractional_positions": {"Gd": "0.9890 0.9942 0.9923", "Hf": "0.9831 0.9899 0.5013; 0.0152 0.7579 0.2501; 0.9795 0.4937 0.5048; 0.0125 0.2619 0.7475; 0.7339 0.7576 0.4999; 0.7301 0.2593 0.5033; 0.5189 0.7558 0.7500; 0.5161 0.7591 0.2508; 0.4894 0.4942 0.9980; 0.4841 0.4909 0.4998; 0.5181 0.2611 0.7493; 0.2646 0.9884 0.2541; 0.2349 0.7552 0.0003; 0.2332 0.7584 0.5002; 0.2525 0.2627 0.9899", "Zr": "0.0124 0.7536 0.7487; 0.9840 0.4876 0.9967; 0.0095 0.2668 0.2683; 0.7633 0.9920 0.7462; 0.7661 0.9905 0.2505; 0.7349 0.7569 0.9990; 0.7653 0.4939 0.2504; 0.7331 0.2607 0.9994; 0.4830 0.9902 0.0007; 0.4832 0.9889 0.5023; 0.5158 0.2574 0.2512; 0.2628 0.9868 0.7538; 0.2657 0.4942 0.7462; 0.2661 0.4923 0.2472; 0.2352 0.2565 0.4993", "Sc": "0.7643 0.4916 0.7489", "O": "0.8641 0.8555 0.8712; 0.8824 0.8539 0.6223; 0.8671 0.8552 0.3760; 0.8801 0.8472 0.1277; 0.9341 0.5866 0.8222; 0.8177 0.5919 0.5679; 0.9342 0.5893 0.3221; 0.8162 0.5860 0.0684; 0.8712 0.3478 0.8774; 0.8808 0.3536 0.6249; 0.8644 0.3565 0.3800; 0.8882 0.3550 0.1293; 0.9262 0.0923 0.7989; 0.8131 0.0868 0.5588; 0.9383 0.0874 0.3152; 0.8190 0.1003 0.0775; 0.6127 0.8959 0.8743; 0.6318 0.8909 0.6235; 0.6151 0.8935 0.3748; 0.6329 0.8949 0.1246; 0.6813 0.6605 0.8209; 0.5658 0.6592 0.5680; 0.6832 0.6613 0.3196; 0.5658 0.6600 0.0732; 0.6147 0.3925 0.8760; 0.6297 0.3936 0.6249; 0.6157 0.3943 0.3760; 0.6353 0.3946 0.1254; 0.6776 0.1577 0.8214; 0.5661 0.1567 0.5740; 0.6828 0.1603 0.3222; 0.5624 0.1585 0.0717; 0.3670 0.8537 0.8764; 0.3811 0.8538 0.6273; 0.3662 0.8530 0.3763; 0.3838 0.8555 0.1263; 0.4338 0.5910 0.8201; 0.3174 0.5899 0.5672; 0.4331 0.5887 0.3173; 0.3158 0.5846 0.0666; 0.3708 0.3587 0.8690; 0.3838 0.3537 0.6214; 0.3646 0.3562 0.3713; 0.3898 0.3574 0.1201; 0.4210 0.0990 0.8281; 0.3145 0.0898 0.5755; 0.4300 0.0897 0.3232; 0.3016 0.0906 0.0763; 0.1224 0.8788 0.8694; 0.1314 0.8947 0.6227; 0.1156 0.8927 0.3759; 0.1384 0.8866 0.1287; 0.1827 0.6532 0.8235; 0.0697 0.6572 0.5714; 0.1851 0.6592 0.3213; 0.0715 0.6486 0.0778; 0.1227 0.3907 0.8746; 0.1320 0.3920 0.6247; 0.1153 0.3995 0.3770; 0.1334 0.3548 0.1224; 0.1623 0.1444 0.8493; 0.0660 0.1600 0.5691; 0.1786 0.1573 0.3195"}}, "notes_on_the_results": {"doubts": ["In r²SCAN and HSE06 the tetragonal cell has distorted with the cell's own period, and only 53% of the Hf and Zr that could have eight bonds keep them. That can halve its permittivity. The other methods are in a less distorted form.", "The methods disagree widely on the tetragonal phase's mean static permittivity: from 33.8 to 55.9."]}, "run_times": ["one phase's search with PET-MAD, and its r²SCAN+rVV10 relaxations in our DFT code, 6 runs (95 atoms): 799 to 2,109 s each on 8 vCPUs (AMD EPYC, Intel Xeon).", "r²SCAN+rVV10 relaxations and responses to fields and strains, for 3 phases, in our DFT code (95 atoms): 5,857 s on 16 vCPUs (AMD EPYC 9755).", "the phases relaxed again in r²SCAN, in our DFT code, with steps from PET-MAD (95 atoms): 331 s on 8 vCPUs (Intel Xeon).", "r²SCAN relaxations and responses to fields and strains, for 3 phases, in our DFT code (95 atoms): 2,278 s on 16 vCPUs (Intel Xeon).", "the phases relaxed again in PBEsol, in our DFT code, with steps from PET-MAD (95 atoms): 156 s on 8 vCPUs (AMD EPYC).", "PBEsol relaxations and responses to fields and strains, for 3 phases, in our DFT code (95 atoms): 1,518 s on 16 vCPUs (AMD EPYC).", "the phases relaxed again in LDA, in our DFT code, with steps from PET-MAD (95 atoms): 244 s on 8 vCPUs (Intel Xeon).", "LDA relaxations and responses to fields and strains, for 3 phases, in our DFT code (95 atoms): 2,496 s on 16 vCPUs (AMD EPYC 9755).", "HSE06 relaxations and responses to fields and strains, for 3 phases, in our DFT code (95 atoms): 23,618 s on 16 vCPUs (Intel Xeon)."]}